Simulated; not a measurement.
{"formula": "VMnAs", "space_group": "P4/nmm", "property": "surface energy and work function", "of": {"face": "(0 0 1)", "termination": "Mn, with As at 0.46 Å beneath it as cut"}, "method": {"name": "r²SCAN on a slab", "program": "dft", "known_error": "In our r²SCAN tests on four faces of Fe and Ni, work functions were 0.25 to 1.0 eV too low, and Fe's mean surface energy matched measurement; other magnets' are untested."}, "notes": ["The slab was started in the crystal's magnetic order, and no other was tried at the face.", "The surface stress is rough: in our test on one face of a metal, it went from 0.8 to 1.9 N/m with the mesh and the thickness.", "The moments are sizes, for each element's outermost atoms, however deep those lie. Each is within a sphere whose radius is about 0.4 of its atom's shortest bond, so a change in that bond at the face changes the value by that alone.", "The cut breaks 14.4 Mn–As (2.52 Å) bonds per nm², for the two new faces together.", "The slab is bare and stoichiometric. A learned potential (PET-OMat) chose its cut and starting positions, from which r²SCAN relaxed it. A reconstruction may have been missed, and no other thickness was tried.", "The remaining notes are on the crystal's structure and ground state.", "r²SCAN can give a metal moments that are too large, or that the real one lacks, and can choose the wrong order.", "r²SCAN's large moments on Mn made several metals' volumes over 5% too large in our tests."], "caution": "The crystal's structure or ground state is in some doubt; see the notes after the results.", "structure": {"origin_choice": 2, "cell": {"a": 3.723, "c": 6.461}, "sites": [["V", "2a", 0.75, 0.25, 0], ["Mn", "2c", 0.25, 0.25, 0.3411], ["As", "2c", 0.25, 0.25, 0.7308]], "relaxed_in": "r²SCAN", "starting_structure": "a measured one from the Crystallography Open Database", "slab": {"atoms": 12, "thickness_A": 12.9, "surface_cell": {"a": 3.72, "b": 3.72, "gamma": 90.0}}}, "values": {"surface_energy_J_per_m2": 0.93, "work_function_eV": 3.35, "tensile_surface_stress_averaged_over_directions_N_per_m": 0.7, "outer_atoms_move_out_from_slab_middle_A": {"Mn": -0.17}, "moment_within_spheres_of_topmost_atoms_μB": {"Mn": 3.93}, "their_moment_within_spheres_in_the_crystal_μB": {"Mn": 3.77}}, "ground_state": {"method": "r²SCAN", "program": "dft", "energy_above_hull_meV_per_atom": 0, "magnetic_order": "antiferromagnetic"}, "notes_on_the_results": {"notes": ["The remaining notes are on the crystal's structure and ground state.", "Learned potentials relaxed some other structures of this formula and put them higher, and DFT didn't calculate them, so one may still be lower."]}, "run_times": {"this_property": ["The learned potential PET-OMat, first guess at the structure, which DFT may not use (6 atoms): 9 s on 4 vCPUs (Intel Xeon).", "The learned potential PET-OMat, screening and relaxations of candidate slabs, 3 runs (at most 96 atoms): from 33 s (1 face) to 3.0 min (12 faces) on 16 vCPUs, summing to 4.7 min.", "r²SCAN relaxation in a fixed cell, 4 runs (spin-polarised, cell with vacuum): from 18 s (12 atoms, 100 k-points, 4 steps) to 7.8 min (60 atoms, 21 k-points, 6 steps) on 16 vCPUs (AMD EPYC), summing to 15 min.", "r²SCAN single point, 8 runs (spin-polarised): from 16 s (6 atoms, 2,475 k-points) to 5.0 min (60 atoms, 55 k-points, cell with vacuum) on 16 vCPUs (AMD EPYC), summing to 11 min.", "Together these used 8.2 vCPU-hours.", "These runs were for 4 cuts of its faces together."]}}